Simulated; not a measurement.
{"series": "A molecule breaks one of a surface atom's bonds (the etchant: HF; the proton's relay: NH₃; the surface: amorphous Si₃N₄ with 4.3 NH₂ and 4.3 NH per nm²; the site: 3; the bond: to *N (a back bond); the atom's bonds to the solid: 3)", "what_changes": "the atom's end groups", "about": "These values are gathered from the members' own records, and the series may have further members that aren't given here. A pair of members is compared in the methods that have both. The methods disagree on it if two put it in opposite orders, each by more than any stated margin, and it's otherwise too close to tell if one is within that margin. Signs are counted likewise. A percentage is null where the mean size is within the margin. Agreement between methods doesn't show that they're right.", "quantities": [{"quantity": "the barrier from the lowest earlier minimum on the surface to the saddle, in eV", "methods_and_checks": ["Plane-wave PAW DFT on slabs in VASP 6.6.1, with no zero-point terms. A learned potential proposed the structures, r²SCAN+rVV10 converged them, and any other method is a single point on those. Where 17 saddles from the same search were set against experiments, mostly for small molecules on silicon and metals, r²SCAN+rVV10's energy from the gas was off by 0.38 eV on average (70% of their mean size), and too low in 16. Against seven measured activation energies of eliminations from silanes, halodisilanes and germanes in the gas, r²SCAN+rVV10 with zero-point terms was off by 0.18 eV on average (8%), and missed our mark on the changes between like reactions (0.28 eV off, or about 100% of their mean size). On those molecules ωB97M-V (7%) and CCSD(T) (5%) met our marks. The highest step of one atom's removal didn't predict the measured activation energies of eight whole etches of Si and SiO₂, and missed our mark. Three of those, all by halogens or their atoms, had a stage for which no path to a stable product was found, and the other five were off by 0.8 eV on average (about 80%). These checks, and any counts of repeated searches, are from calculations in our DFT code, another code. The quickest 26 of 28 steps that were searched afresh in both codes had the same sort of outcome, though in one a search found only a part of the path. Their r²SCAN+rVV10 barriers and other energies differed by a mean 0.018 eV (under 2%), and by at most 0.05 eV but for two reaction energies (0.13 and 0.28 eV), whose searches probably found different products. The other 2 weren't compared. RPBE has no dispersion term, so can put a state that dispersion binds, as it does a large adsorbed molecule, far too high. The methods' agreement is therefore also counted without it."], "members": [{"member": "(NH₂)", "note": "Its own record lists a doubt. Its adsorbed state has a molecule bonded to another atom than the reacting one, and a rise from there includes any release of that. A proton is held on the way by the surface's own N, so the surface helps this path as a base or a relay would. The relay gives its proton to the NH₂ on the reacting atom itself, which passes another back to the F, so in intermediate 1 the acid is whole again. The saddles are then those of the step with no relay, by way of that NH₂, with the ammonia only bound beside them. Between them that group turns and the ammonia moves by 4 Å, which wasn't followed. ", "r²SCAN+rVV10": 1.45, "HSE06-D3(BJ)": 1.5, "rev-vdW-DF2": 1.57, "RPBE": 1.55}, {"member": "F", "note": "Its own record lists a doubt.", "r²SCAN+rVV10": 2.11, "HSE06-D3(BJ)": 2.27, "rev-vdW-DF2": 2.23, "RPBE": 2.45}], "agreement": {"margin": 0.03, "all methods but RPBE": {"on_each_member's_sign": {"agree": 2, "disagree": 0}, "on_each_pair's_order": {"agree": 1, "disagree": 0}}, "all methods": {"on_each_member's_sign": {"agree": 2, "disagree": 0}, "on_each_pair's_order": {"agree": 1, "disagree": 0}}, "HSE06-D3(BJ) against r²SCAN+rVV10": {"on_each_member's_sign": {"agree": 2, "disagree": 0}, "on_each_pair's_order": {"agree": 1, "disagree": 0}, "mean_difference": 0.105, "mean_absolute_difference_as_percent_of_the_mean_size": 5.9, "mean_absolute_difference_in_changes_between_members_as_percent_of_their_mean_size": 16.7}, "rev-vdW-DF2 against r²SCAN+rVV10": {"on_each_member's_sign": {"agree": 2, "disagree": 0}, "on_each_pair's_order": {"agree": 1, "disagree": 0}, "mean_difference": 0.12, "mean_absolute_difference_as_percent_of_the_mean_size": 6.7, "mean_absolute_difference_in_changes_between_members_as_percent_of_their_mean_size": 0.0}, "RPBE against r²SCAN+rVV10": {"on_each_member's_sign": {"agree": 2, "disagree": 0}, "on_each_pair's_order": {"agree": 1, "disagree": 0}, "mean_difference": 0.22, "mean_absolute_difference_as_percent_of_the_mean_size": 12.4, "mean_absolute_difference_in_changes_between_members_as_percent_of_their_mean_size": 36.4}}}, {"quantity": "the largest rise on the whole way from the reactants to the products, any desorption included, in eV", "methods_and_checks": ["Plane-wave PAW DFT on slabs in VASP 6.6.1, with no zero-point terms. A learned potential proposed the structures, r²SCAN+rVV10 converged them, and any other method is a single point on those. Where 17 saddles from the same search were set against experiments, mostly for small molecules on silicon and metals, r²SCAN+rVV10's energy from the gas was off by 0.38 eV on average (70% of their mean size), and too low in 16. Against seven measured activation energies of eliminations from silanes, halodisilanes and germanes in the gas, r²SCAN+rVV10 with zero-point terms was off by 0.18 eV on average (8%), and missed our mark on the changes between like reactions (0.28 eV off, or about 100% of their mean size). On those molecules ωB97M-V (7%) and CCSD(T) (5%) met our marks. The highest step of one atom's removal didn't predict the measured activation energies of eight whole etches of Si and SiO₂, and missed our mark. Three of those, all by halogens or their atoms, had a stage for which no path to a stable product was found, and the other five were off by 0.8 eV on average (about 80%). These checks, and any counts of repeated searches, are from calculations in our DFT code, another code. The quickest 26 of 28 steps that were searched afresh in both codes had the same sort of outcome, though in one a search found only a part of the path. Their r²SCAN+rVV10 barriers and other energies differed by a mean 0.018 eV (under 2%), and by at most 0.05 eV but for two reaction energies (0.13 and 0.28 eV), whose searches probably found different products. The other 2 weren't compared. RPBE has no dispersion term, so can put a state that dispersion binds, as it does a large adsorbed molecule, far too high. The methods' agreement is therefore also counted without it."], "members": [{"member": "(NH₂)", "note": "Its own record lists a doubt. Its adsorbed state has a molecule bonded to another atom than the reacting one, and a rise from there includes any release of that. A proton is held on the way by the surface's own N, so the surface helps this path as a base or a relay would. The relay gives its proton to the NH₂ on the reacting atom itself, which passes another back to the F, so in intermediate 1 the acid is whole again. The saddles are then those of the step with no relay, by way of that NH₂, with the ammonia only bound beside them. Between them that group turns and the ammonia moves by 4 Å, which wasn't followed. ", "r²SCAN+rVV10": 1.45, "HSE06-D3(BJ)": 1.5, "rev-vdW-DF2": 1.57, "RPBE": 1.55}, {"member": "F", "note": "Its own record lists a doubt.", "r²SCAN+rVV10": 2.11, "HSE06-D3(BJ)": 2.27, "rev-vdW-DF2": 2.23, "RPBE": 2.45}], "agreement": {"margin": 0.03, "all methods but RPBE": {"on_each_member's_sign": {"agree": 2, "disagree": 0}, "on_each_pair's_order": {"agree": 1, "disagree": 0}}, "all methods": {"on_each_member's_sign": {"agree": 2, "disagree": 0}, "on_each_pair's_order": {"agree": 1, "disagree": 0}}, "HSE06-D3(BJ) against r²SCAN+rVV10": {"on_each_member's_sign": {"agree": 2, "disagree": 0}, "on_each_pair's_order": {"agree": 1, "disagree": 0}, "mean_difference": 0.105, "mean_absolute_difference_as_percent_of_the_mean_size": 5.9, "mean_absolute_difference_in_changes_between_members_as_percent_of_their_mean_size": 16.7}, "rev-vdW-DF2 against r²SCAN+rVV10": {"on_each_member's_sign": {"agree": 2, "disagree": 0}, "on_each_pair's_order": {"agree": 1, "disagree": 0}, "mean_difference": 0.12, "mean_absolute_difference_as_percent_of_the_mean_size": 6.7, "mean_absolute_difference_in_changes_between_members_as_percent_of_their_mean_size": 0.0}, "RPBE against r²SCAN+rVV10": {"on_each_member's_sign": {"agree": 2, "disagree": 0}, "on_each_pair's_order": {"agree": 1, "disagree": 0}, "mean_difference": 0.22, "mean_absolute_difference_as_percent_of_the_mean_size": 12.4, "mean_absolute_difference_in_changes_between_members_as_percent_of_their_mean_size": 36.4}}}, {"quantity": "the saddle's energy from the gas, in eV", "methods_and_checks": ["Plane-wave PAW DFT on slabs in VASP 6.6.1, with no zero-point terms. A learned potential proposed the structures, r²SCAN+rVV10 converged them, and any other method is a single point on those. Where 17 saddles from the same search were set against experiments, mostly for small molecules on silicon and metals, r²SCAN+rVV10's energy from the gas was off by 0.38 eV on average (70% of their mean size), and too low in 16. Against seven measured activation energies of eliminations from silanes, halodisilanes and germanes in the gas, r²SCAN+rVV10 with zero-point terms was off by 0.18 eV on average (8%), and missed our mark on the changes between like reactions (0.28 eV off, or about 100% of their mean size). On those molecules ωB97M-V (7%) and CCSD(T) (5%) met our marks. The highest step of one atom's removal didn't predict the measured activation energies of eight whole etches of Si and SiO₂, and missed our mark. Three of those, all by halogens or their atoms, had a stage for which no path to a stable product was found, and the other five were off by 0.8 eV on average (about 80%). These checks, and any counts of repeated searches, are from calculations in our DFT code, another code. The quickest 26 of 28 steps that were searched afresh in both codes had the same sort of outcome, though in one a search found only a part of the path. Their r²SCAN+rVV10 barriers and other energies differed by a mean 0.018 eV (under 2%), and by at most 0.05 eV but for two reaction energies (0.13 and 0.28 eV), whose searches probably found different products. The other 2 weren't compared. RPBE has no dispersion term, so can put a state that dispersion binds, as it does a large adsorbed molecule, far too high. The methods' agreement is therefore also counted without it."], "members": [{"member": "(NH₂)", "note": "Its own record lists a doubt. Its adsorbed state has a molecule bonded to another atom than the reacting one, and a rise from there includes any release of that. A proton is held on the way by the surface's own N, so the surface helps this path as a base or a relay would. The relay gives its proton to the NH₂ on the reacting atom itself, which passes another back to the F, so in intermediate 1 the acid is whole again. The saddles are then those of the step with no relay, by way of that NH₂, with the ammonia only bound beside them. Between them that group turns and the ammonia moves by 4 Å, which wasn't followed. ", "r²SCAN+rVV10": -0.24, "HSE06-D3(BJ)": -0.09, "rev-vdW-DF2": -0.05, "RPBE": 0.82}, {"member": "F", "note": "Its own record lists a doubt.", "r²SCAN+rVV10": 0.62, "HSE06-D3(BJ)": 0.84, "rev-vdW-DF2": 0.83, "RPBE": 1.84}], "agreement": {"margin": 0.03, "all methods but RPBE": {"on_each_member's_sign": {"agree": 2, "disagree": 0}, "on_each_pair's_order": {"agree": 1, "disagree": 0}}, "all methods": {"on_each_member's_sign": {"agree": 1, "disagree": 1}, "on_each_pair's_order": {"agree": 1, "disagree": 0}}, "HSE06-D3(BJ) against r²SCAN+rVV10": {"on_each_member's_sign": {"agree": 2, "disagree": 0}, "on_each_pair's_order": {"agree": 1, "disagree": 0}, "mean_difference": 0.185, "mean_absolute_difference_as_percent_of_the_mean_size": 43.0, "mean_absolute_difference_in_changes_between_members_as_percent_of_their_mean_size": 8.1}, "rev-vdW-DF2 against r²SCAN+rVV10": {"on_each_member's_sign": {"agree": 2, "disagree": 0}, "on_each_pair's_order": {"agree": 1, "disagree": 0}, "mean_difference": 0.2, "mean_absolute_difference_as_percent_of_the_mean_size": 46.5, "mean_absolute_difference_in_changes_between_members_as_percent_of_their_mean_size": 2.3}, "RPBE against r²SCAN+rVV10": {"on_each_member's_sign": {"agree": 1, "disagree": 1}, "on_each_pair's_order": {"agree": 1, "disagree": 0}, "mean_difference": 1.14, "mean_absolute_difference_as_percent_of_the_mean_size": 265.1, "mean_absolute_difference_in_changes_between_members_as_percent_of_their_mean_size": 18.6}}}, {"quantity": "the adsorption energy, in eV", "methods_and_checks": ["Plane-wave PAW DFT on slabs in VASP 6.6.1, with no zero-point terms. A learned potential proposed the structures, r²SCAN+rVV10 converged them, and any other method is a single point on those. Where 17 saddles from the same search were set against experiments, mostly for small molecules on silicon and metals, r²SCAN+rVV10's energy from the gas was off by 0.38 eV on average (70% of their mean size), and too low in 16. Against seven measured activation energies of eliminations from silanes, halodisilanes and germanes in the gas, r²SCAN+rVV10 with zero-point terms was off by 0.18 eV on average (8%), and missed our mark on the changes between like reactions (0.28 eV off, or about 100% of their mean size). On those molecules ωB97M-V (7%) and CCSD(T) (5%) met our marks. The highest step of one atom's removal didn't predict the measured activation energies of eight whole etches of Si and SiO₂, and missed our mark. Three of those, all by halogens or their atoms, had a stage for which no path to a stable product was found, and the other five were off by 0.8 eV on average (about 80%). These checks, and any counts of repeated searches, are from calculations in our DFT code, another code. The quickest 26 of 28 steps that were searched afresh in both codes had the same sort of outcome, though in one a search found only a part of the path. Their r²SCAN+rVV10 barriers and other energies differed by a mean 0.018 eV (under 2%), and by at most 0.05 eV but for two reaction energies (0.13 and 0.28 eV), whose searches probably found different products. The other 2 weren't compared. RPBE has no dispersion term, so can put a state that dispersion binds, as it does a large adsorbed molecule, far too high. The methods' agreement is therefore also counted without it."], "members": [{"member": "(NH₂)", "note": "Its own record lists a doubt. Its adsorbed state has a molecule bonded to another atom than the reacting one, and a rise from there includes any release of that.", "r²SCAN+rVV10": -1.69, "HSE06-D3(BJ)": -1.59, "rev-vdW-DF2": -1.62, "RPBE": -0.73}, {"member": "F", "note": "Its own record lists a doubt.", "r²SCAN+rVV10": -1.49, "HSE06-D3(BJ)": -1.42, "rev-vdW-DF2": -1.39, "RPBE": -0.61}], "agreement": {"margin": 0.03, "all methods but RPBE": {"on_each_member's_sign": {"agree": 2, "disagree": 0}, "on_each_pair's_order": {"agree": 1, "disagree": 0}}, "all methods": {"on_each_member's_sign": {"agree": 2, "disagree": 0}, "on_each_pair's_order": {"agree": 1, "disagree": 0}}, "HSE06-D3(BJ) against r²SCAN+rVV10": {"on_each_member's_sign": {"agree": 2, "disagree": 0}, "on_each_pair's_order": {"agree": 1, "disagree": 0}, "mean_difference": 0.085, "mean_absolute_difference_as_percent_of_the_mean_size": 5.3, "mean_absolute_difference_in_changes_between_members_as_percent_of_their_mean_size": 15.0}, "rev-vdW-DF2 against r²SCAN+rVV10": {"on_each_member's_sign": {"agree": 2, "disagree": 0}, "on_each_pair's_order": {"agree": 1, "disagree": 0}, "mean_difference": 0.085, "mean_absolute_difference_as_percent_of_the_mean_size": 5.3, "mean_absolute_difference_in_changes_between_members_as_percent_of_their_mean_size": 15.0}, "RPBE against r²SCAN+rVV10": {"on_each_member's_sign": {"agree": 2, "disagree": 0}, "on_each_pair's_order": {"agree": 1, "disagree": 0}, "mean_difference": 0.92, "mean_absolute_difference_as_percent_of_the_mean_size": 57.9, "mean_absolute_difference_in_changes_between_members_as_percent_of_their_mean_size": 40.0}}}, {"quantity": "the reaction energy, in eV", "methods_and_checks": ["Plane-wave PAW DFT on slabs in VASP 6.6.1, with no zero-point terms. A learned potential proposed the structures, r²SCAN+rVV10 converged them, and any other method is a single point on those. Where 17 saddles from the same search were set against experiments, mostly for small molecules on silicon and metals, r²SCAN+rVV10's energy from the gas was off by 0.38 eV on average (70% of their mean size), and too low in 16. Against seven measured activation energies of eliminations from silanes, halodisilanes and germanes in the gas, r²SCAN+rVV10 with zero-point terms was off by 0.18 eV on average (8%), and missed our mark on the changes between like reactions (0.28 eV off, or about 100% of their mean size). On those molecules ωB97M-V (7%) and CCSD(T) (5%) met our marks. The highest step of one atom's removal didn't predict the measured activation energies of eight whole etches of Si and SiO₂, and missed our mark. Three of those, all by halogens or their atoms, had a stage for which no path to a stable product was found, and the other five were off by 0.8 eV on average (about 80%). These checks, and any counts of repeated searches, are from calculations in our DFT code, another code. The quickest 26 of 28 steps that were searched afresh in both codes had the same sort of outcome, though in one a search found only a part of the path. Their r²SCAN+rVV10 barriers and other energies differed by a mean 0.018 eV (under 2%), and by at most 0.05 eV but for two reaction energies (0.13 and 0.28 eV), whose searches probably found different products. The other 2 weren't compared. RPBE has no dispersion term, so can put a state that dispersion binds, as it does a large adsorbed molecule, far too high. The methods' agreement is therefore also counted without it."], "members": [{"member": "(NH₂)", "note": "Its own record lists a doubt. Its adsorbed state has a molecule bonded to another atom than the reacting one, and a rise from there includes any release of that.", "r²SCAN+rVV10": -1.29, "HSE06-D3(BJ)": -1.12, "rev-vdW-DF2": -1.1, "RPBE": -0.64}, {"member": "F", "note": "Its own record lists a doubt.", "r²SCAN+rVV10": -1.23, "HSE06-D3(BJ)": -1.06, "rev-vdW-DF2": -1.03, "RPBE": -0.6}], "agreement": {"margin": 0.03, "all methods but RPBE": {"on_each_member's_sign": {"agree": 2, "disagree": 0}, "on_each_pair's_order": {"agree": 1, "disagree": 0}}, "all methods": {"on_each_member's_sign": {"agree": 2, "disagree": 0}, "on_each_pair's_order": {"agree": 1, "disagree": 0}}, "HSE06-D3(BJ) against r²SCAN+rVV10": {"on_each_member's_sign": {"agree": 2, "disagree": 0}, "on_each_pair's_order": {"agree": 1, "disagree": 0}, "mean_difference": 0.17, "mean_absolute_difference_as_percent_of_the_mean_size": 13.5, "mean_absolute_difference_in_changes_between_members_as_percent_of_their_mean_size": 0.0}, "rev-vdW-DF2 against r²SCAN+rVV10": {"on_each_member's_sign": {"agree": 2, "disagree": 0}, "on_each_pair's_order": {"agree": 1, "disagree": 0}, "mean_difference": 0.195, "mean_absolute_difference_as_percent_of_the_mean_size": 15.5, "mean_absolute_difference_in_changes_between_members_as_percent_of_their_mean_size": 16.7}, "RPBE against r²SCAN+rVV10": {"on_each_member's_sign": {"agree": 2, "disagree": 0}, "on_each_pair's_order": {"agree": 1, "disagree": 0}, "mean_difference": 0.64, "mean_absolute_difference_as_percent_of_the_mean_size": 50.8, "mean_absolute_difference_in_changes_between_members_as_percent_of_their_mean_size": 33.3}}}]}